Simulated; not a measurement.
{"property": "XPS core-level shifts at a defect", "host": "bixbyite Sc₂O₃", "formula": "Sc2O3", "space_group": "Ia-3", "defect": "Zr on a site of Sc next to Zr on a site of Sc", "symbol": "Zr_Sc–Zr_Sc(0)", "charge": 0, "series": ["Core-level shifts of Zr in bixbyite Sc₂O₃", "Core-level shifts of the host's atoms around a guest on a site of Sc next to Zr on a site of Sc in bixbyite Sc₂O₃"], "method": "Every value is calculated by DFT, and not measured, in the plane-wave PAW program VASP 6.6.1. The cell has 160 sites, on a lattice from r²SCAN in our DFT code, with one mean-value k-point, a cutoff of 410 eV and the PAW files O, Sc_sv and Zr_sv. The start is the lowest state of this charge in an earlier search of many sites, shapes and spins, in r²SCAN and HSE06. Its relaxation is in the meta-GGA r²SCAN, as a closed shell. That state's bonds, charges and core levels are used to choose at most three atoms, within 5.5 Å of the defect. On that structure, r²SCAN, the screened hybrid HSE06 and the GGA PBEsol give each one's binding energy as the difference of two total energies (ΔSCF), without and with a whole core hole. Its electron leaves the cell, the valence electrons relax, and the atoms and the other core electrons are held. The hole has no spin, and there is no spin–orbit coupling. Such an energy holds a constant of the PAW file, so only its shift is given, from a reference in the same supercell. Our own code aligns each cell with the perfect one by its far atoms' core levels, and takes out the potential of a charged defect's images, as Kumagai and Oba's point charges (Phys. Rev. B 89, 195205) in the crystal's calculated static permittivity. Bader charges are from critic2, with the smooth valence density summed in the whole density's basins, so they can differ from all-electron ones. The warm-ups start from neutral atoms' density, which in a charged cell draws a harmless warning from VASP's mixer (BRMIX).", "definitions": "A positive shift is to a higher binding energy. It's that between two peaks of one sample, with one Fermi level, in the limit of few defects. A defect that moves the Fermi level also moves all the peaks together, which isn't counted. A charged defect's own potential is counted, with no screening by free carriers or by a nearby defect of the other sign. The initial-state part is from the Kohn–Sham core level in the ground state, and the screening part is the rest, which is negative where the electrons screen the hole better than at the reference. The final state is the one that an SCF with a closed shell reached, and there are no satellites, widths or intensities. Few atoms lie beside a dilute defect, so a shift doesn't show that its peak could be seen. A small v is a vacancy.", "lab_check": "This method missed its lab check, whose mark was a mean miss of 25%. On 36 shifts of a host's atom with one or two known bonds changed, r²SCAN's mean miss was 0.63 eV, or 56% of the measured shifts' mean size (59% in HSE06 and 52% in PBEsol). Of the 34 that were measured at 0.3 eV or more, it gave 33 the right sign and 1 almost no shift, but it gave the smaller shift of Si–H in silicon the wrong sign. All are lines of O, C, Si, Ge or As, so no metal's line was checked, and none was measured at a lone defect in a bulk crystal. They are of the same bond at a surface, at an interface or in a film, where its strain, screening and charge differ. Our shift was too large in 13 of the 14 where our defect was charged (mostly O–H), and too small in 15 of the 22 where it was neutral. On 6 shifts between two forms of a guest, mostly in heavily doped or implanted samples, r²SCAN's mean miss was 2.55 eV (89%), with every sign right. Most of that miss is from two shifts in SiO₂ between forms of opposite charge, which it made about 2.5 times too large.", "known_error": "In our tests in r²SCAN, a cell about twice as large moved 35 shifts at 16 charged defects by a mean 0.02 eV (1.5% of their mean size) and at most 0.08, and 12 shifts at 6 neutral ones by a mean 0.04 eV (6%) and at most 0.15, at a deep defect in silicon. A cutoff of 600 eV with harder PAW files for the light elements moved 20 shifts by a mean 0.01 eV (0.7%). Like atoms' core levels in the perfect cells differ by up to 0.04 eV, and mostly by under 0.01, so a shift of under 0.1 eV means little. Searching 61 defects again, with three times the random moves, found a lower state at 7 of their 183 stable charges (4%).", "lines": [{"line": "Zr 3d", "atom": "Zr1", "which": "the defect's own Zr", "neighbours_in_r²SCAN": "6 O at 2.07 to 2.31 Å", "Bader_charge_in_r²SCAN_e": 2.19, "against": "the line of Zr_Sc(+1) in the same crystal", "shift_eV": {"r²SCAN": -1.54, "HSE06": -1.78, "PBEsol": -1.32}, "agreement_between_methods": "The three methods agree on the sign. They span 0.46 eV, or 30% of their mean size.", "parts_in_r²SCAN_eV": {"initial_state": -0.83, "screening": -0.71}, "alignment_and_images_included_in_r²SCAN_eV": -0.12, "reference_sites_in_r²SCAN": [{"neighbours": "6 O at 2.07 to 2.15 Å", "Bader_charge_e": 2.61}]}, {"line": "O 1s", "atom": "O7", "which": "the O whose bonds the defect changes most, or one of several such, which is on or near a site of its own, 2.1 Å from the nearest part of the defect", "neighbours_in_r²SCAN": "2 Sc at 2.05 to 2.16 Å and 2 Zr at 2.09 to 2.11 Å", "Bader_charge_in_r²SCAN_e": -1.37, "against": "the line of O in the perfect crystal", "shift_eV": {"r²SCAN": 0.42, "HSE06": 0.41, "PBEsol": 0.47}, "agreement_between_methods": "The three methods agree on the sign. They span 0.06 eV, or 14% of their mean size.", "parts_in_r²SCAN_eV": {"initial_state": 0.47, "screening": -0.05}, "alignment_and_images_included_in_r²SCAN_eV": 0.15, "reference_sites_in_r²SCAN": [{"neighbours": "4 Sc at 2.08 to 2.16 Å", "Bader_charge_e": -1.38}]}, {"line": "Sc 2p", "atom": "Sc17", "which": "of the Sc at and around the defect, the one with the largest initial-state shift, which is on or near a site of its own, 3.4 Å from the nearest part of the defect", "neighbours_in_r²SCAN": "6 O at 2.08 to 2.32 Å", "Bader_charge_in_r²SCAN_e": 1.96, "against": "the line of Sc on the same kind of site in the perfect crystal", "note": "With the hole the far atoms feel only part of the charge that they do of a hole in the perfect crystal (60% in HSE06 and 72% in PBEsol). So some charge may have fallen towards that hole, or another final state may lie close by, and this shift is less sure.", "shift_eV": {"r²SCAN": -1.46, "HSE06": -1.78, "PBEsol": -1.27}, "shift_from_the_mean_line_of_all_its_sites_eV": {"r²SCAN": -1.48, "HSE06": -1.81, "PBEsol": -1.29}, "agreement_between_methods": "The three methods agree on the sign. They span 0.51 eV, or 34% of their mean size.", "parts_in_r²SCAN_eV": {"initial_state": -0.43, "screening": -1.03}, "alignment_and_images_included_in_r²SCAN_eV": 0.15, "reference_sites_in_r²SCAN": [{"share": 0.25, "neighbours": "6 O at 2.12 Å", "Bader_charge_e": 2.08, "shift_from_the_mean_eV": 0.07}, {"is_this_atom's": true, "share": 0.75, "neighbours": "6 O at 2.08 to 2.16 Å", "Bader_charge_e": 2.07, "shift_from_the_mean_eV": -0.02}]}], "structure_in_r²SCAN": {"shape": "One Zr lies on a 6-fold site of Sc, with 6 O at 2.07 to 2.31 Å. One Zr lies on a 6-fold site of Sc, with 6 O at 2.07 to 2.33 Å. Those two atoms are 3.37 Å apart. The site of Sc that holds Zr is of kind 2 of 2, which has 6 O at 2.08 to 2.16 Å in the perfect crystal. The site of Sc that holds Zr is of kind 2 of 2, which has 6 O at 2.08 to 2.16 Å in the perfect crystal.", "largest_force_eV_per_Å": 0.03, "triplet_above_the_closed_shell_at_this_structure_and_k_point_eV": 0.82, "nearest_and_most_shifted_atoms": {"columns": "atom, x, y and z (Å from the defect's middle), Bader charge (e), and initial-state shift (eV; O 1s, Sc 2p and Zr 3d) from its own site in the perfect crystal, or for one of the defect's own atoms from its reference", "rows": ["Zr1 -1.283 -1.076 0.206 +2.19 -0.83", "Zr2 1.283 1.076 -0.205 +2.18 -0.81", "O3 2.462 0.175 1.238 -1.39 +0.28", "O4 0.168 -2.248 1.111 -1.39 +0.29", "O5 0.634 2.435 1.221 -1.38 +0.13", "O6 -2.214 0.059 1.692 -1.37 +0.20", "O7 0.154 -0.426 -1.171 -1.37 +0.47", "O8 0.046 2.338 -1.432 -1.39 +0.29", "O9 -2.496 0.174 -1.063 -1.39 +0.29", "O10 -2.500 -2.592 1.250 -1.38 +0.17", "O11 2.803 0.040 -1.429 -1.39 +0.17", "O12 -2.039 -2.503 -1.442 -1.39 -0.02", "O13 2.725 2.733 -0.970 -1.38 -0.03", "Sc14 -3.500 1.251 0.449 +2.07 +0.04", "Sc15 -1.021 0.854 -2.461 +2.07 +0.11", "Sc16 -3.520 -1.260 2.566 +2.07 -0.13", "Sc17 -0.887 1.504 2.388 +1.96 -0.43", "Sc18 1.467 3.725 2.563 +2.07 -0.20", "O19 -2.539 2.284 3.822 -1.38 -0.22"]}, "references": {"Zr_Sc(+1)": "One Zr lies on a 6-fold site of Sc, with 6 O at 2.07 to 2.15 Å. The site of Sc that holds Zr is of kind 2 of 2, which has 6 O at 2.08 to 2.16 Å in the perfect crystal."}, "primitive_cell_Å": ["4.9169 4.9169 4.9169", "4.9169 -4.9169 -4.9169", "-4.9169 4.9169 -4.9169"], "supercell_matrix": [[1, 2, 1], [-2, -1, -1], [-1, 0, 1]], "nearest_image_Å": 13.9}, "run_times": ["r²SCAN relaxation in VASP, with core levels and a triplet's single point, 2 runs (160 atoms): 628 to 1,133 s each on 16 vCPUs (AMD EPYC).", "r²SCAN relaxation of the perfect cell in VASP, with core levels (160 atoms): 527 s on 16 vCPUs (AMD EPYC).", "r²SCAN single point in VASP, and its Bader charges in critic2, 3 runs (160 atoms): 238 to 551 s each on 16 vCPUs (AMD EPYC).", "r²SCAN single points without a core hole and with each, in VASP, from a semilocal warm-up, 4 runs (160 atoms): 513 to 3,547 s each on 16 vCPUs (AMD EPYC, Intel Xeon).", "HSE06 single point without a core hole, in VASP, from a semilocal warm-up, 3 runs (160 atoms): 1,832 to 2,988 s each on 16 vCPUs (AMD EPYC, Intel Xeon).", "HSE06 single point with a core hole, in VASP, from a semilocal warm-up, 7 runs (160 atoms): 1,684 to 2,953 s each on 16 vCPUs (AMD EPYC).", "PBEsol single points without a core hole and with each, in VASP, from a semilocal warm-up, 4 runs (160 atoms): 426 to 1,525 s each on 16 vCPUs (AMD EPYC, Intel Xeon).", "PBEsol single point without a core hole, in VASP, from a semilocal warm-up (160 atoms): 157 s on 16 vCPUs (AMD EPYC)."]}